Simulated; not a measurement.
{"formula": "Sc6SbSe5", "space_group": "C2/m", "property": "electric field gradients and quadrupole couplings", "method": {"name": "r²SCAN", "program": "dft", "known_error": "In our tests on 74 crystals, 83 quadrupole couplings of various elements lay typically 10% from the measured ones, and within 25% four times in five, though small ones can be far off."}, "notes": ["Spin–orbit coupling is left out, which can move the gradients at and beside Sb. In our tests it moved some heavy elements' by next to nothing, and Bi's in Bi₂Se₃ by over half."], "caution": "Some of these results are doubtful; see the notes after them.", "values": {"sites": null}, "structure": {"cell": {"a": 6.776, "b": 11.738, "c": 6.789, "beta": 109.53}, "sites": [["Sc", "4i", 0.2569, 0, 0.7422], ["Sc", "8j", 0.2417, 0.329, 0.7393], ["Sb", "2a", 0, 0, 0], ["Se", "2d", 0, 0.5, 0.5], ["Se", "4g", 0, 0.3326, 0], ["Se", "4h", 0, 0.1635, 0.5]], "relaxed_in": "r²SCAN", "starting_structure": "a calculated one from the Alexandria database"}, "ground_state": {"method": "r²SCAN", "program": "dft", "energy_above_hull_meV_per_atom": 41, "magnetic_order": "none"}, "notes_on_the_results": {"notes": ["The gradients are for atoms at rest. Vzz is the tensor's principal value of largest size, in 10²¹ V/m², and η its asymmetry. C_Q is the size of eQVzz/h, for ¹²¹Sb, which has spin 5/2 and Q = −543 mb (Stone, IAEA, INDC(NDS)-0833, 2021). A site's number counts its element's sites in the structure's order. None is given as a value, since a gradient at Sb didn't settle.", "The gradient at Sb didn't settle, since its Vzz of about +0.05 changes by 0.25 on a coarser mesh of k-points.", "Vzz at other sites: Sc1 −1.47, Sc2 −1.47, Se1 +2.31, Se2 +1.66, Se3 +1.46.", "At another element's site that isn't called unsure, a coarser mesh of k-points may change the gradient by up to a quarter, or by 0.04 × 10²¹ V/m² where it is small."]}, "run_times": {"this_property": ["r²SCAN single point with electric field gradients, 2 runs (12 atoms): 12 s (360 k-points) and 27 s (768 k-points) on 16 vCPUs (AMD EPYC)."]}}